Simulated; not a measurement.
{"formula": "Ca2CdO3", "space_group": "Immm", "property": "band gap", "method": {"name": "HSE06, without phonons or spin–orbit coupling, but for the values that name the coupling", "program": "dft", "known_error": "In our tests on 31 oxides and halides of Zn, Cd, Ga, In, Ge, Sn or Sb, HSE06's gap was nearly always narrower than the measured one, by 0.55 eV on average."}, "notes": ["HSE06's band edges were sought on its k-mesh, at points where the ground state's bands lie at or near their edges, and where its own levels pointed to a narrower gap. So a place that symmetry doesn't fix is usually taken from those bands, and is only rough.", "Coordinates of k are in the reciprocal axes of the conventional cell."], "values": {"band_gap_eV": 3.57, "gap_type": "indirect", "valence_top_at": "zone-boundary point k = (0, 0.5, 0.5)", "conduction_bottom_at": "Γ", "least_direct_gap_eV": 4.1, "least_direct_gap_at": "near k = (0.04, 0, 0)", "band_gap_with_spin_orbit_eV": 3.56}, "structure": {"cell": {"a": 3.377, "b": 4.767, "c": 10.043}, "sites": [["Ca", "4i", 0, 0, 0.335], ["Cd", "2a", 0, 0, 0], ["O", "2d", 0.5, 0, 0.5], ["O", "4j", 0.5, 0, 0.1681]], "relaxed_in": "r²SCAN", "starting_structure": "a calculated one from the Alexandria database"}, "ground_state": {"method": "r²SCAN", "program": "dft", "energy_above_hull_meV_per_atom": 0, "band_gap_eV": 2.73, "magnetic_order": "none"}, "notes_on_the_results": {"notes": ["The gap with spin–orbit coupling is HSE06's, less the 0.01 eV that the coupling takes from the gap in r²SCAN on this structure."]}, "run_times": {"this_property": ["HSE06 single point with band energies (6 atoms, 135 k-points, bands at 7 k-points): 14 s on 16 vCPUs (Intel Xeon).", "r²SCAN+SOC single point with band energies (6 atoms, 120 k-points, with a search for the band edges over many further k-points): 5 s on 16 vCPUs (AMD EPYC).", "Together these used 5.1 vCPU-minutes.", "Of these, the runs added for a study of the band edges with spin–orbit coupling (methods run: r²SCAN+SOC) used 80 vCPU-seconds.", "A calculation may also rest on runs that weren't added for it."]}}